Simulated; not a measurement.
{"material": "Si in Ti", "family": "solutes and basal stacking faults in ruthenium and titanium", "design": {"metal": "Ti", "solute": "Si"}, "subject": "A solute's effect on the basal stacking fault I₂ of an hcp metal", "method": "The DFT code: r²SCAN with PAW at 420 eV and Gaussian smearing of 0.2 eV, extrapolated to none. Periodic stacks of six basal layers of four atoms, with and without the intrinsic fault I₂, have their atoms relaxed in a fixed cell, on a mesh of 17×17×6 k-points in Ru and 15×15×6 in Ti. A solute's volume comes from the stress in a crystal of 96 atoms, which the learned potential PET-OMat (for Ru) or PET-MAD (for Ti) relaxes first. V, Cr, Mn, Fe and Co are given a starting spin. If that potential finds that a rattle lowers any stack with the solute, all four start from its rattled minima, on a coarser mesh.", "check_against_measurements": {"summary": "No measured slope was found for any hcp metal, so the checks are on others. Five solutes' slopes in Cu and Ag were off by 60% of their size, and the ratio between two pure fcc metals' faults by about 30%. A sixth slope, of Mg in Al (Kritzinger 1967), whose measured change is within its own error, was missed by 36 mJ/m² for each at.%. The one hcp metal with a measured fault, Co, came out with the wrong sign (−75 mJ/m², against 27, Korner 1983), and so isn't offered.", "properties": {"slope of the stacking-fault energy": {"bar": "unchecked", "least_change_taken_as_resolved": "20 mJ/m² per at.%"}}}, "limits": "All is at 0 K. The solute takes the place of a metal atom and lies at random, so it doesn't gather at the fault, and whether it would dissolve or precipitate isn't tested. Each solute has six images of itself two bond lengths away in its layer, with their spins parallel, and the slope is that between 0 and 4.2 at.%. A solute with spin starts from one state in each cell, and no lower one is sought.", "values": [{"property": "volume that one dissolved atom adds", "value": -7.169, "unit": "Å³"}, {"property": "stacking-fault energy of the pure metal", "value": 349.498, "unit": "mJ/m²"}, {"property": "slope of the stacking-fault energy", "value": -26.252, "unit": "mJ/m² per at.%"}], "report": "Ti is hcp here, with a = 2.935 Å, c = 4.637 Å and a bulk modulus of 118 GPa.\nIn the grain, Si (in place of one Ti, 12 neighbours at 2.79–2.87 Å and the next at 4.16) changes the volume by -7.17 Å³, or -41% of one Ti atom's. The learned potential PET-MAD relaxed that cell, and r²SCAN relaxed it further.\nAt 0 K, the intrinsic stacking fault of pure Ti costs 349.5 mJ/m². With Si as a quarter of the first, second or third layer from the fault, it costs 171.8, 215.9 or 332.7. Their mean, 240.1, stands for a random solution of 4.2 at.%, at that solution's own volume, so each at.% changes the fault's energy by -26.25 mJ/m².", "cells": [{"cell": "clean grain", "k_mesh": [5, 5, 4], "energy_eV": -240419.26746947475, "stress_GPa": [[-0.0823, -0.0, 0.0], [-0.0, -0.0823, 0.0], [0.0, 0.0, -0.0944]], "total_site_moment_bohr_magnetons": 0.0, "start_made_by": "the ideal lattice", "start_angstrom": {"symbols": ["Ti", "Ti", "Ti", "Ti", "Ti", "Ti", "Ti", "Ti", "Ti", "Ti", "Ti", "Ti", "Ti", "Ti", "Ti", "Ti", "Ti", "Ti", "Ti", "Ti", "Ti", "Ti", "Ti", "Ti", "Ti", "Ti", "Ti", "Ti", "Ti", "Ti", "Ti", "Ti", "Ti", "Ti", "Ti", "Ti", "Ti", "Ti", "Ti", "Ti", "Ti", "Ti", "Ti", "Ti", "Ti", "Ti", "Ti", "Ti", "Ti", "Ti", "Ti", "Ti", "Ti", "Ti", "Ti", "Ti", "Ti", "Ti", "Ti", "Ti", "Ti", "Ti", "Ti", "Ti", "Ti", "Ti", "Ti", "Ti", "Ti", "Ti", "Ti", "Ti", "Ti", "Ti", "Ti", "Ti", "Ti", "Ti", "Ti", "Ti", "Ti", "Ti", "Ti", "Ti", "Ti", "Ti", "Ti", "Ti", "Ti", "Ti", "Ti", "Ti", "Ti", "Ti", "Ti", "Ti"], "cell": [[11.7404, 0.0, 0.0], [-5.8702, 10.167485, 0.0], [0.0, 0.0, 13.9107]], "positions": [[0.0, 0.0, 0.0], [0.0, 1.694581, 2.31845], [0.0, 0.0, 4.6369], [0.0, 1.694581, 6.95535], [0.0, 0.0, 9.2738], [0.0, 1.694581, 11.59225], [-1.46755, 2.541871, 0.0], [-1.46755, 4.236452, 2.31845], [-1.46755, 2.541871, 4.6369], [-1.46755, 4.236452, 6.95535], [-1.46755, 2.541871, 9.2738], [-1.46755, 4.236452, 11.59225], [-2.9351, 5.083742, 0.0], [-2.9351, 6.778323, 2.31845], [-2.9351, 5.083742, 4.6369], [-2.9351, 6.778323, 6.95535], [-2.9351, 5.083742, 9.2738], [-2.9351, 6.778323, 11.59225], [-4.40265, 7.625613, 0.0], [-4.40265, 9.320194, 2.31845], [-4.40265, 7.625613, 4.6369], [-4.40265, 9.320194, 6.95535], [-4.40265, 7.625613, 9.2738], [-4.40265, 9.320194, 11.59225], [2.9351, 0.0, 0.0], [2.9351, 1.694581, 2.31845], [2.9351, 0.0, 4.6369], [2.9351, 1.694581, 6.95535], [2.9351, 0.0, 9.2738], [2.9351, 1.694581, 11.59225], [1.46755, 2.541871, 0.0], [1.46755, 4.236452, 2.31845], [1.46755, 2.541871, 4.6369], [1.46755, 4.236452, 6.95535], [1.46755, 2.541871, 9.2738], [1.46755, 4.236452, 11.59225], [0.0, 5.083742, 0.0], [0.0, 6.778323, 2.31845], [0.0, 5.083742, 4.6369], [0.0, 6.778323, 6.95535], [0.0, 5.083742, 9.2738], [0.0, 6.778323, 11.59225], [-1.46755, 7.625613, 0.0], [-1.46755, 9.320194, 2.31845], [-1.46755, 7.625613, 4.6369], [-1.46755, 9.320194, 6.95535], [-1.46755, 7.625613, 9.2738], [-1.46755, 9.320194, 11.59225], [5.8702, 0.0, 0.0], [5.8702, 1.694581, 2.31845], [5.8702, 0.0, 4.6369], [5.8702, 1.694581, 6.95535], [5.8702, 0.0, 9.2738], [5.8702, 1.694581, 11.59225], [4.40265, 2.541871, 0.0], [4.40265, 4.236452, 2.31845], [4.40265, 2.541871, 4.6369], [4.40265, 4.236452, 6.95535], [4.40265, 2.541871, 9.2738], [4.40265, 4.236452, 11.59225], [2.9351, 5.083742, 0.0], [2.9351, 6.778323, 2.31845], [2.9351, 5.083742, 4.6369], [2.9351, 6.778323, 6.95535], [2.9351, 5.083742, 9.2738], [2.9351, 6.778323, 11.59225], [1.46755, 7.625613, 0.0], [1.46755, 9.320194, 2.31845], [1.46755, 7.625613, 4.6369], [1.46755, 9.320194, 6.95535], [1.46755, 7.625613, 9.2738], [1.46755, 9.320194, 11.59225], [8.8053, 0.0, 0.0], [8.8053, 1.694581, 2.31845], [8.8053, 0.0, 4.6369], [8.8053, 1.694581, 6.95535], [8.8053, 0.0, 9.2738], [8.8053, 1.694581, 11.59225], [7.33775, 2.541871, 0.0], [7.33775, 4.236452, 2.31845], [7.33775, 2.541871, 4.6369], [7.33775, 4.236452, 6.95535], [7.33775, 2.541871, 9.2738], [7.33775, 4.236452, 11.59225], [5.8702, 5.083742, 0.0], [5.8702, 6.778323, 2.31845], [5.8702, 5.083742, 4.6369], [5.8702, 6.778323, 6.95535], [5.8702, 5.083742, 9.2738], [5.8702, 6.778323, 11.59225], [4.40265, 7.625613, 0.0], [4.40265, 9.320194, 2.31845], [4.40265, 7.625613, 4.6369], [4.40265, 9.320194, 6.95535], [4.40265, 7.625613, 9.2738], [4.40265, 9.320194, 11.59225]]}, "relaxed_by_dft_angstrom": {"symbols": ["Ti", "Ti", "Ti", "Ti", "Ti", "Ti", "Ti", "Ti", "Ti", "Ti", "Ti", "Ti", "Ti", "Ti", "Ti", "Ti", "Ti", "Ti", "Ti", "Ti", "Ti", "Ti", "Ti", "Ti", "Ti", "Ti", "Ti", "Ti", "Ti", "Ti", "Ti", "Ti", "Ti", "Ti", "Ti", "Ti", "Ti", "Ti", "Ti", "Ti", "Ti", "Ti", "Ti", "Ti", "Ti", "Ti", "Ti", "Ti", "Ti", "Ti", "Ti", "Ti", "Ti", "Ti", "Ti", "Ti", "Ti", "Ti", "Ti", "Ti", "Ti", "Ti", "Ti", "Ti", "Ti", "Ti", "Ti", "Ti", "Ti", "Ti", "Ti", "Ti", "Ti", "Ti", "Ti", "Ti", "Ti", "Ti", "Ti", "Ti", "Ti", "Ti", "Ti", "Ti", "Ti", "Ti", "Ti", "Ti", "Ti", "Ti", "Ti", "Ti", "Ti", "Ti", "Ti", "Ti"], "cell": [[11.7404, 0.0, 0.0], [-5.8702, 10.167485, 0.0], [0.0, 0.0, 13.9107]], "positions": [[-0.0, -0.0, -0.0], [0.0, 1.694581, 2.31845], [-0.0, -0.0, 4.6369], [0.0, 1.694581, 6.95535], [-0.0, -0.0, 9.2738], [0.0, 1.694581, 11.59225], [-1.46755, 2.541871, -0.0], [-1.46755, 4.236452, 2.31845], [-1.46755, 2.541871, 4.6369], [-1.46755, 4.236452, 6.95535], [-1.46755, 2.541871, 9.2738], [-1.46755, 4.236452, 11.59225], [-2.9351, 5.083742, -0.0], [-2.9351, 6.778323, 2.31845], [-2.9351, 5.083742, 4.6369], [-2.9351, 6.778323, 6.95535], [-2.9351, 5.083742, 9.2738], [-2.9351, 6.778323, 11.59225], [-4.40265, 7.625613, -0.0], [-4.40265, 9.320194, 2.31845], [-4.40265, 7.625613, 4.6369], [-4.40265, 9.320194, 6.95535], [-4.40265, 7.625613, 9.2738], [-4.40265, 9.320194, 11.59225], [2.9351, -0.0, -0.0], [2.9351, 1.694581, 2.31845], [2.9351, -0.0, 4.6369], [2.9351, 1.694581, 6.95535], [2.9351, -0.0, 9.2738], [2.9351, 1.694581, 11.59225], [1.46755, 2.541871, -0.0], [1.46755, 4.236452, 2.31845], [1.46755, 2.541871, 4.6369], [1.46755, 4.236452, 6.95535], [1.46755, 2.541871, 9.2738], [1.46755, 4.236452, 11.59225], [-0.0, 5.083742, -0.0], [-0.0, 6.778323, 2.31845], [-0.0, 5.083742, 4.6369], [-0.0, 6.778323, 6.95535], [-0.0, 5.083742, 9.2738], [-0.0, 6.778323, 11.59225], [-1.46755, 7.625613, -0.0], [-1.46755, 9.320194, 2.31845], [-1.46755, 7.625613, 4.6369], [-1.46755, 9.320194, 6.95535], [-1.46755, 7.625613, 9.2738], [-1.46755, 9.320194, 11.59225], [5.8702, -0.0, -0.0], [5.8702, 1.694581, 2.31845], [5.8702, -0.0, 4.6369], [5.8702, 1.694581, 6.95535], [5.8702, -0.0, 9.2738], [5.8702, 1.694581, 11.59225], [4.40265, 2.541871, -0.0], [4.40265, 4.236452, 2.31845], [4.40265, 2.541871, 4.6369], [4.40265, 4.236452, 6.95535], [4.40265, 2.541871, 9.2738], [4.40265, 4.236452, 11.59225], [2.9351, 5.083742, -0.0], [2.9351, 6.778323, 2.31845], [2.9351, 5.083742, 4.6369], [2.9351, 6.778323, 6.95535], [2.9351, 5.083742, 9.2738], [2.9351, 6.778323, 11.59225], [1.46755, 7.625613, -0.0], [1.46755, 9.320194, 2.31845], [1.46755, 7.625613, 4.6369], [1.46755, 9.320194, 6.95535], [1.46755, 7.625613, 9.2738], [1.46755, 9.320194, 11.59225], [8.8053, -0.0, -0.0], [8.8053, 1.694581, 2.31845], [8.8053, -0.0, 4.6369], [8.8053, 1.694581, 6.95535], [8.8053, -0.0, 9.2738], [8.8053, 1.694581, 11.59225], [7.33775, 2.541871, -0.0], [7.33775, 4.236452, 2.31845], [7.33775, 2.541871, 4.6369], [7.33775, 4.236452, 6.95535], [7.33775, 2.541871, 9.2738], [7.33775, 4.236452, 11.59225], [5.8702, 5.083742, -0.0], [5.8702, 6.778323, 2.31845], [5.8702, 5.083742, 4.6369], [5.8702, 6.778323, 6.95535], [5.8702, 5.083742, 9.2738], [5.8702, 6.778323, 11.59225], [4.40265, 7.625613, -0.0], [4.40265, 9.320194, 2.31845], [4.40265, 7.625613, 4.6369], [4.40265, 9.320194, 6.95535], [4.40265, 7.625613, 9.2738], [4.40265, 9.320194, 11.59225]]}}, {"cell": "grain with one Si", "site": "in place of one Ti, 12 neighbours at 2.79–2.87 Å and the next at 4.16", "energy_from_the_grain_eV": 0.0, "k_mesh": [5, 5, 4], "energy_eV": -238555.50086850015, "stress_GPa": [[0.4303, 0.0, -0.0], [0.0, 0.4303, -0.0], [-0.0, -0.0, 0.4022]], "total_site_moment_bohr_magnetons": 0.0, "start_made_by": "relaxation in the learned potential PET-MAD", "start_angstrom": {"symbols": ["Si", "Ti", "Ti", "Ti", "Ti", "Ti", "Ti", "Ti", "Ti", "Ti", "Ti", "Ti", "Ti", "Ti", "Ti", "Ti", "Ti", "Ti", "Ti", "Ti", "Ti", "Ti", "Ti", "Ti", "Ti", "Ti", "Ti", "Ti", "Ti", "Ti", "Ti", "Ti", "Ti", "Ti", "Ti", "Ti", "Ti", "Ti", "Ti", "Ti", "Ti", "Ti", "Ti", "Ti", "Ti", "Ti", "Ti", "Ti", "Ti", "Ti", "Ti", "Ti", "Ti", "Ti", "Ti", "Ti", "Ti", "Ti", "Ti", "Ti", "Ti", "Ti", "Ti", "Ti", "Ti", "Ti", "Ti", "Ti", "Ti", "Ti", "Ti", "Ti", "Ti", "Ti", "Ti", "Ti", "Ti", "Ti", "Ti", "Ti", "Ti", "Ti", "Ti", "Ti", "Ti", "Ti", "Ti", "Ti", "Ti", "Ti", "Ti", "Ti", "Ti", "Ti", "Ti", "Ti"], "cell": [[11.7404, 0.0, 0.0], [-5.8702, 10.167485, 0.0], [0.0, 0.0, 13.9107]], "positions": [[0.000944, 0.003896, 0.004883], [0.000944, 1.634747, 2.258912], [0.000944, 0.003896, 4.606081], [0.000944, 1.698916, 6.960233], [0.000944, 0.003896, 9.314386], [0.000944, 1.634747, 11.661554], [-1.467691, 2.458228, 0.004883], [-1.457172, 4.221784, 2.30994], [-1.454327, 2.544648, 4.629803], [-1.468092, 4.239224, 6.960233], [-1.454327, 2.544648, 9.290663], [-1.457172, 4.221784, 11.610526], [-2.930242, 5.089898, 0.004883], [-2.945516, 6.799672, 2.30994], [-2.934054, 5.087698, 4.630508], [-2.935872, 6.781494, 6.960233], [-2.934054, 5.087698, 9.289958], [-2.945516, 6.799672, 11.610526], [-4.478059, 7.67234, 0.004883], [-4.456898, 9.355956, 2.258912], [-4.396536, 7.640703, 4.629803], [-4.401325, 9.323871, 6.960233], [-4.396536, 7.640703, 9.290663], [-4.456898, 9.355956, 11.661554], [2.860775, 0.048605, 0.004883], [2.974851, 1.720882, 2.354729], [2.928935, -0.006178, 4.629803], [2.926247, 1.692821, 6.960233], [2.928935, -0.006178, 9.290663], [2.974851, 1.720882, 11.565737], [1.469579, 2.458228, 0.004883], [1.45906, 4.221784, 2.30994], [1.456215, 2.544648, 4.629803], [1.46998, 4.239224, 6.960233], [1.456215, 2.544648, 9.290663], [1.45906, 4.221784, 11.610526], [0.000944, 5.048868, 0.004883], [0.000944, 6.782219, 2.29635], [0.000944, 5.091626, 4.632847], [0.000944, 6.782219, 6.960233], [0.000944, 5.091626, 9.287619], [0.000944, 6.782219, 11.624116], [-1.500182, 7.648895, 0.004883], [-1.4874, 9.325202, 2.30994], [-1.463152, 7.627516, 4.632847], [-1.466836, 9.32594, 6.960233], [-1.463152, 7.627516, 9.287619], [-1.4874, 9.325202, 11.610526], [5.871144, -0.000623, 0.004883], [5.871144, 1.701201, 2.319819], [5.871144, 0.003778, 4.630508], [5.871144, 1.693062, 6.960233], [5.871144, 0.003778, 9.289958], [5.871144, 1.701201, 11.600647], [4.385255, 2.535179, 0.004883], [4.405953, 4.238986, 2.319819], [4.407974, 2.548296, 4.656134], [4.398904, 4.243056, 6.960233], [4.407974, 2.548296, 9.264332], [4.405953, 4.238986, 11.600647], [2.932131, 5.089898, 0.004883], [2.947404, 6.799672, 2.30994], [2.935942, 5.087698, 4.630508], [2.937761, 6.781494, 6.960233], [2.935942, 5.087698, 9.289958], [2.947404, 6.799672, 11.610526], [1.50207, 7.648895, 0.004883], [1.489288, 9.325202, 2.30994], [1.465041, 7.627516, 4.632847], [1.468724, 9.32594, 6.960233], [1.465041, 7.627516, 9.287619], [1.489288, 9.325202, 11.610526], [8.881513, 0.048605, 0.004883], [8.767437, 1.720882, 2.354729], [8.813353, -0.006178, 4.629803], [8.816041, 1.692821, 6.960233], [8.813353, -0.006178, 9.290663], [8.767437, 1.720882, 11.565737], [7.357033, 2.535179, 0.004883], [7.336335, 4.238986, 2.319819], [7.334314, 2.548296, 4.656134], [7.343384, 4.243056, 6.960233], [7.334314, 2.548296, 9.264332], [7.336335, 4.238986, 11.600647], [5.871144, 5.108815, 0.004883], [5.871144, 6.737409, 2.354729], [5.871144, 5.082581, 4.656134], [5.871144, 6.793532, 6.960233], [5.871144, 5.082581, 9.264332], [5.871144, 6.737409, 11.565737], [4.479948, 7.67234, 0.004883], [4.458786, 9.355956, 2.258912], [4.398424, 7.640703, 4.629803], [4.403214, 9.323871, 6.960233], [4.398424, 7.640703, 9.290663], [4.458786, 9.355956, 11.661554]]}, "relaxed_by_dft_angstrom": {"symbols": ["Si", "Ti", "Ti", "Ti", "Ti", "Ti", "Ti", "Ti", "Ti", "Ti", "Ti", "Ti", "Ti", "Ti", "Ti", "Ti", "Ti", "Ti", "Ti", "Ti", "Ti", "Ti", "Ti", "Ti", "Ti", "Ti", "Ti", "Ti", "Ti", "Ti", "Ti", "Ti", "Ti", "Ti", "Ti", "Ti", "Ti", "Ti", "Ti", "Ti", "Ti", "Ti", "Ti", "Ti", "Ti", "Ti", "Ti", "Ti", "Ti", "Ti", "Ti", "Ti", "Ti", "Ti", "Ti", "Ti", "Ti", "Ti", "Ti", "Ti", "Ti", "Ti", "Ti", "Ti", "Ti", "Ti", "Ti", "Ti", "Ti", "Ti", "Ti", "Ti", "Ti", "Ti", "Ti", "Ti", "Ti", "Ti", "Ti", "Ti", "Ti", "Ti", "Ti", "Ti", "Ti", "Ti", "Ti", "Ti", "Ti", "Ti", "Ti", "Ti", "Ti", "Ti", "Ti", "Ti"], "cell": [[11.7404, 0.0, 0.0], [-5.8702, 10.167485, 0.0], [0.0, 0.0, 13.9107]], "positions": [[0.000944, 0.003896, 0.004883], [0.000944, 1.630543, 2.275641], [0.000944, 0.003896, 4.627648], [0.000944, 1.710194, 6.960233], [0.000944, 0.003896, 9.292818], [0.000944, 1.630543, 11.644825], [-1.461548, 2.475474, 0.004883], [-1.456297, 4.224072, 2.30852], [-1.453998, 2.544781, 4.627716], [-1.473959, 4.241242, 6.960233], [-1.453998, 2.544781, 9.29275], [-1.456297, 4.224072, 11.611946], [-2.940808, 5.083798, 0.004883], [-2.943097, 6.799285, 2.30852], [-2.934318, 5.087545, 4.626068], [-2.937059, 6.775405, 6.960233], [-2.934318, 5.087545, 9.294398], [-2.943097, 6.799285, 11.611946], [-4.460053, 7.669036, 0.004883], [-4.460538, 9.358057, 2.275641], [-4.396256, 7.640922, 4.627716], [-4.391559, 9.318232, 6.960233], [-4.396256, 7.640922, 9.29275], [-4.460538, 9.358057, 11.644825], [2.872639, 0.034663, 0.004883], [2.977385, 1.722345, 2.348701], [2.928886, -0.00653, 4.627716], [2.917413, 1.68772, 6.960233], [2.928886, -0.00653, 9.29275], [2.977385, 1.722345, 11.571765], [1.463437, 2.475474, 0.004883], [1.458185, 4.224072, 2.30852], [1.455886, 2.544781, 4.627716], [1.475847, 4.241242, 6.960233], [1.455886, 2.544781, 9.29275], [1.458185, 4.224072, 11.611946], [0.000944, 5.075039, 0.004883], [0.000944, 6.782219, 2.305878], [0.000944, 5.092351, 4.640768], [0.000944, 6.782219, 6.960233], [0.000944, 5.092351, 9.279698], [0.000944, 6.782219, 11.614588], [-1.477518, 7.63581, 0.004883], [-1.485856, 9.3233, 2.30852], [-1.462525, 7.627154, 4.640768], [-1.462156, 9.330012, 6.960233], [-1.462525, 7.627154, 9.279698], [-1.485856, 9.3233, 11.611946], [5.871144, 0.011577, 0.004883], [5.871144, 1.711507, 2.328813], [5.871144, 0.004083, 4.626068], [5.871144, 1.689305, 6.960233], [5.871144, 0.004083, 9.294398], [5.871144, 1.711507, 11.591653], [4.407483, 2.548013, 0.004883], [4.414879, 4.233833, 2.328813], [4.407421, 2.547977, 4.657096], [4.395651, 4.244934, 6.960233], [4.407421, 2.547977, 9.26337], [4.414879, 4.233833, 11.591653], [2.942696, 5.083798, 0.004883], [2.944985, 6.799285, 2.30852], [2.936206, 5.087545, 4.626068], [2.938947, 6.775405, 6.960233], [2.936206, 5.087545, 9.294398], [2.944985, 6.799285, 11.611946], [1.479406, 7.63581, 0.004883], [1.487744, 9.3233, 2.30852], [1.464413, 7.627154, 4.640768], [1.464044, 9.330012, 6.960233], [1.464413, 7.627154, 9.279698], [1.487744, 9.3233, 11.611946], [8.869649, 0.034663, 0.004883], [8.764903, 1.722345, 2.348701], [8.813402, -0.00653, 4.627716], [8.824875, 1.68772, 6.960233], [8.813402, -0.00653, 9.29275], [8.764903, 1.722345, 11.571765], [7.334805, 2.548013, 0.004883], [7.327409, 4.233833, 2.328813], [7.334867, 2.547977, 4.657096], [7.346637, 4.244934, 6.960233], [7.334867, 2.547977, 9.26337], [7.327409, 4.233833, 11.591653], [5.871144, 5.083148, 0.004883], [5.871144, 6.734483, 2.348701], [5.871144, 5.083219, 4.657096], [5.871144, 6.803732, 6.960233], [5.871144, 5.083219, 9.26337], [5.871144, 6.734483, 11.571765], [4.461941, 7.669036, 0.004883], [4.462426, 9.358057, 2.275641], [4.398144, 7.640922, 4.627716], [4.393447, 9.318232, 6.960233], [4.398144, 7.640922, 9.29275], [4.462426, 9.358057, 11.644825]]}}, {"cell": "close-packed stack, pure, with no fault", "k_mesh": [15, 15, 6], "energy_eV": -60104.81700104462, "stress_GPa": [[-0.0911, -0.0, 0.0], [-0.0, -0.0911, 0.0], [0.0, 0.0, -0.0926]], "total_site_moment_bohr_magnetons": 0.0, "start_made_by": "the ideal lattice", "start_angstrom": {"symbols": ["Ti", "Ti", "Ti", "Ti", "Ti", "Ti", "Ti", "Ti", "Ti", "Ti", "Ti", "Ti", "Ti", "Ti", "Ti", "Ti", "Ti", "Ti", "Ti", "Ti", "Ti", "Ti", "Ti", "Ti"], "cell": [[5.87, 0.0, 0.0], [2.935, 5.083569, 0.0], [0.0, 0.0, 13.911]], "positions": [[0.0, 0.0, 0.0], [7.3375, 4.236308, 2.3185], [1.4675, 2.541785, 0.0], [5.87, 1.694523, 2.3185], [2.935, 0.0, 0.0], [4.4025, 4.236308, 2.3185], [4.4025, 2.541785, 0.0], [2.935, 1.694523, 2.3185], [0.0, 0.0, 4.637], [7.3375, 4.236308, 6.9555], [1.4675, 2.541785, 4.637], [5.87, 1.694523, 6.9555], [2.935, 0.0, 4.637], [4.4025, 4.236308, 6.9555], [4.4025, 2.541785, 4.637], [2.935, 1.694523, 6.9555], [0.0, 0.0, 9.274], [7.3375, 4.236308, 11.5925], [1.4675, 2.541785, 9.274], [5.87, 1.694523, 11.5925], [2.935, 0.0, 9.274], [4.4025, 4.236308, 11.5925], [4.4025, 2.541785, 9.274], [2.935, 1.694523, 11.5925]]}, "relaxed_by_dft_angstrom": {"symbols": ["Ti", "Ti", "Ti", "Ti", "Ti", "Ti", "Ti", "Ti", "Ti", "Ti", "Ti", "Ti", "Ti", "Ti", "Ti", "Ti", "Ti", "Ti", "Ti", "Ti", "Ti", "Ti", "Ti", "Ti"], "cell": [[5.87, 0.0, 0.0], [2.935, 5.083569, 0.0], [0.0, 0.0, 13.911]], "positions": [[-0.0, 0.0, 0.0], [7.3375, 4.236308, 2.3185], [1.4675, 2.541785, 0.0], [5.87, 1.694523, 2.3185], [2.935, 0.0, 0.0], [4.4025, 4.236308, 2.3185], [4.4025, 2.541785, 0.0], [2.935, 1.694523, 2.3185], [-0.0, 0.0, 4.637], [7.3375, 4.236308, 6.9555], [1.4675, 2.541785, 4.637], [5.87, 1.694523, 6.9555], [2.935, 0.0, 4.637], [4.4025, 4.236308, 6.9555], [4.4025, 2.541785, 4.637], [2.935, 1.694523, 6.9555], [-0.0, 0.0, 9.274], [7.3375, 4.236308, 11.5925], [1.4675, 2.541785, 9.274], [5.87, 1.694523, 11.5925], [2.935, 0.0, 9.274], [4.4025, 4.236308, 11.5925], [4.4025, 2.541785, 9.274], [2.935, 1.694523, 11.5925]]}}, {"cell": "close-packed stack, pure, with a fault", "k_mesh": [15, 15, 6], "energy_eV": -60104.166062664975, "stress_GPa": [[0.0061, 0.0, -0.0003], [0.0, 0.0061, 0.0002], [-0.0003, 0.0002, -1.2946]], "total_site_moment_bohr_magnetons": 0.0, "start_made_by": "the ideal lattice", "start_angstrom": {"symbols": ["Ti", "Ti", "Ti", "Ti", "Ti", "Ti", "Ti", "Ti", "Ti", "Ti", "Ti", "Ti", "Ti", "Ti", "Ti", "Ti", "Ti", "Ti", "Ti", "Ti", "Ti", "Ti", "Ti", "Ti"], "cell": [[5.87, 0.0, 0.0], [2.935, 5.083569, 0.0], [-1.4675, 0.847262, 13.911]], "positions": [[0.0, 0.0, 0.0], [7.3375, 4.236308, 2.3185], [1.4675, 2.541785, 0.0], [5.87, 1.694523, 2.3185], [2.935, 0.0, 0.0], [4.4025, 4.236308, 2.3185], [4.4025, 2.541785, 0.0], [2.935, 1.694523, 2.3185], [2.935, 5.083569, 4.637], [1.4675, 4.236308, 6.9555], [1.4675, 2.541785, 4.637], [-0.0, 1.694523, 6.9555], [5.87, 5.083569, 4.637], [4.4025, 4.236308, 6.9555], [4.4025, 2.541785, 4.637], [2.935, 1.694523, 6.9555], [2.935, 5.083569, 9.274], [1.4675, 4.236308, 11.5925], [1.4675, 2.541785, 9.274], [-0.0, 1.694523, 11.5925], [5.87, 5.083569, 9.274], [4.4025, 4.236308, 11.5925], [4.4025, 2.541785, 9.274], [2.935, 1.694523, 11.5925]]}, "relaxed_by_dft_angstrom": {"symbols": ["Ti", "Ti", "Ti", "Ti", "Ti", "Ti", "Ti", "Ti", "Ti", "Ti", "Ti", "Ti", "Ti", "Ti", "Ti", "Ti", "Ti", "Ti", "Ti", "Ti", "Ti", "Ti", "Ti", "Ti"], "cell": [[5.87, 0.0, 0.0], [2.935, 5.083569, 0.0], [-1.4675, 0.847262, 13.911]], "positions": [[0.000113, -6.5e-05, 0.008602], [7.337815, 4.236126, 2.331054], [1.467613, 2.541719, 0.008602], [5.870315, 1.694342, 2.331054], [2.935113, -6.5e-05, 0.008602], [4.402815, 4.236126, 2.331054], [4.402613, 2.541719, 0.008602], [2.935315, 1.694342, 2.331054], [2.935317, 5.083386, 4.650367], [1.467183, 4.236491, 6.942133], [1.467817, 2.541601, 4.650367], [-0.000317, 1.694707, 6.942133], [5.870317, 5.083386, 4.650367], [4.402183, 4.236491, 6.942133], [4.402817, 2.541601, 4.650367], [2.934683, 1.694707, 6.942133], [2.934685, 5.083751, 9.261446], [1.467387, 4.236373, 11.583898], [1.467185, 2.541966, 9.261446], [-0.000113, 1.694589, 11.583898], [5.869685, 5.083751, 9.261446], [4.402387, 4.236373, 11.583898], [4.402185, 2.541966, 9.261446], [2.934887, 1.694589, 11.583898]]}}, {"cell": "close-packed stack, one Si, with no fault", "k_mesh": [15, 15, 6], "energy_eV": -58240.99264760528, "stress_GPa": [[-0.0482, -0.0, -0.0], [-0.0, -0.0482, -0.0], [-0.0, -0.0, -0.3585]], "total_site_moment_bohr_magnetons": 0.0, "start_made_by": "the ideal lattice", "start_angstrom": {"symbols": ["Si", "Ti", "Ti", "Ti", "Ti", "Ti", "Ti", "Ti", "Ti", "Ti", "Ti", "Ti", "Ti", "Ti", "Ti", "Ti", "Ti", "Ti", "Ti", "Ti", "Ti", "Ti", "Ti", "Ti"], "cell": [[5.836, 0.0, 0.0], [2.918, 5.054124, 0.0], [0.0, 0.0, 13.83]], "positions": [[0.0, 0.0, 0.0], [7.295, 4.21177, 2.305], [1.459, 2.527062, 0.0], [5.836, 1.684708, 2.305], [2.918, 0.0, 0.0], [4.377, 4.21177, 2.305], [4.377, 2.527062, 0.0], [2.918, 1.684708, 2.305], [0.0, 0.0, 4.61], [7.295, 4.21177, 6.915], [1.459, 2.527062, 4.61], [5.836, 1.684708, 6.915], [2.918, 0.0, 4.61], [4.377, 4.21177, 6.915], [4.377, 2.527062, 4.61], [2.918, 1.684708, 6.915], [0.0, 0.0, 9.22], [7.295, 4.21177, 11.525], [1.459, 2.527062, 9.22], [5.836, 1.684708, 11.525], [2.918, 0.0, 9.22], [4.377, 4.21177, 11.525], [4.377, 2.527062, 9.22], [2.918, 1.684708, 11.525]]}, "relaxed_by_dft_angstrom": {"symbols": ["Si", "Ti", "Ti", "Ti", "Ti", "Ti", "Ti", "Ti", "Ti", "Ti", "Ti", "Ti", "Ti", "Ti", "Ti", "Ti", "Ti", "Ti", "Ti", "Ti", "Ti", "Ti", "Ti", "Ti"], "cell": [[5.836, 0.0, 0.0], [2.918, 5.054124, 0.0], [0.0, 0.0, 13.83]], "positions": [[-0.0, -0.0, 0.0], [7.326218, 4.229794, 2.233782], [1.499156, 2.503878, -0.0], [5.836, 1.64866, 2.233782], [2.918, 0.046368, 0.0], [4.345782, 4.229794, 2.233782], [4.336844, 2.503878, 0.0], [2.918, 1.684708, 2.3782], [-0.0, -0.0, 4.544462], [7.301082, 4.215281, 6.915], [1.440259, 2.537882, 4.597875], [5.836, 1.677685, 6.915], [2.918, -0.021641, 4.597875], [4.370918, 4.215281, 6.915], [4.395741, 2.537882, 4.597875], [2.918, 1.684708, 6.915], [-0.0, -0.0, 9.285538], [7.326218, 4.229794, 11.596218], [1.440259, 2.537882, 9.232125], [5.836, 1.64866, 11.596218], [2.918, -0.021641, 9.232125], [4.345782, 4.229794, 11.596218], [4.395741, 2.537882, 9.232125], [2.918, 1.684708, 11.4518]]}}, {"cell": "close-packed stack, one Si in layer 1 from a fault", "k_mesh": [15, 15, 6], "energy_eV": -58240.676288981325, "stress_GPa": [[0.5552, 0.0149, -0.0234], [0.0149, 0.5724, 0.0135], [-0.0234, 0.0135, -1.645]], "total_site_moment_bohr_magnetons": 0.0, "start_made_by": "the ideal lattice", "start_angstrom": {"symbols": ["Si", "Ti", "Ti", "Ti", "Ti", "Ti", "Ti", "Ti", "Ti", "Ti", "Ti", "Ti", "Ti", "Ti", "Ti", "Ti", "Ti", "Ti", "Ti", "Ti", "Ti", "Ti", "Ti", "Ti"], "cell": [[5.836, 0.0, 0.0], [2.918, 5.054124, 0.0], [-1.459, 0.842354, 13.83]], "positions": [[0.0, 0.0, 0.0], [7.295, 4.21177, 2.305], [1.459, 2.527062, 0.0], [5.836, 1.684708, 2.305], [2.918, 0.0, 0.0], [4.377, 4.21177, 2.305], [4.377, 2.527062, 0.0], [2.918, 1.684708, 2.305], [2.918, 5.054124, 4.61], [1.459, 4.21177, 6.915], [1.459, 2.527062, 4.61], [0.0, 1.684708, 6.915], [5.836, 5.054124, 4.61], [4.377, 4.21177, 6.915], [4.377, 2.527062, 4.61], [2.918, 1.684708, 6.915], [2.918, 5.054124, 9.22], [1.459, 4.21177, 11.525], [1.459, 2.527062, 9.22], [0.0, 1.684708, 11.525], [5.836, 5.054124, 9.22], [4.377, 4.21177, 11.525], [4.377, 2.527062, 9.22], [2.918, 1.684708, 11.525]]}, "relaxed_by_dft_angstrom": {"symbols": ["Si", "Ti", "Ti", "Ti", "Ti", "Ti", "Ti", "Ti", "Ti", "Ti", "Ti", "Ti", "Ti", "Ti", "Ti", "Ti", "Ti", "Ti", "Ti", "Ti", "Ti", "Ti", "Ti", "Ti"], "cell": [[5.836, 0.0, 0.0], [2.918, 5.054124, 0.0], [-1.459, 0.842354, 13.83]], "positions": [[-0.000686, 0.000396, -0.018637], [7.327991, 4.228595, 2.244255], [1.474, 2.518402, 0.026922], [5.837925, 1.647724, 2.244255], [2.91709, 0.015189, 0.025014], [4.343907, 4.230876, 2.235511], [4.363391, 2.520256, 0.025014], [2.917166, 1.68519, 2.424498], [2.918363, 5.053914, 4.54076], [1.464446, 4.211257, 6.902544], [1.44107, 2.537414, 4.625965], [0.003168, 1.680248, 6.902544], [5.836966, 5.033457, 4.610359], [4.37266, 4.214276, 6.862386], [4.395381, 2.536559, 4.610359], [2.913484, 1.687315, 6.933569], [2.899002, 5.065092, 9.21303], [1.459001, 4.235393, 11.586328], [1.459216, 2.526937, 9.29942], [-0.020458, 1.672896, 11.586328], [5.857386, 5.067453, 9.220462], [4.376011, 4.212341, 11.384147], [4.37615, 2.501877, 9.220462], [2.935369, 1.67468, 11.594505]]}}, {"cell": "close-packed stack, one Si in layer 2 from a fault", "k_mesh": [15, 15, 6], "energy_eV": -58240.595261066555, "stress_GPa": [[0.1745, 0.0047, 0.002], [0.0047, 0.1799, -0.0011], [0.002, -0.0011, -1.363]], "total_site_moment_bohr_magnetons": 0.0, "start_made_by": "the ideal lattice", "start_angstrom": {"symbols": ["Ti", "Si", "Ti", "Ti", "Ti", "Ti", "Ti", "Ti", "Ti", "Ti", "Ti", "Ti", "Ti", "Ti", "Ti", "Ti", "Ti", "Ti", "Ti", "Ti", "Ti", "Ti", "Ti", "Ti"], "cell": [[5.836, 0.0, 0.0], [2.918, 5.054124, 0.0], [-1.459, 0.842354, 13.83]], "positions": [[0.0, 0.0, 0.0], [7.295, 4.21177, 2.305], [1.459, 2.527062, 0.0], [5.836, 1.684708, 2.305], [2.918, 0.0, 0.0], [4.377, 4.21177, 2.305], [4.377, 2.527062, 0.0], [2.918, 1.684708, 2.305], [2.918, 5.054124, 4.61], [1.459, 4.21177, 6.915], [1.459, 2.527062, 4.61], [0.0, 1.684708, 6.915], [5.836, 5.054124, 4.61], [4.377, 4.21177, 6.915], [4.377, 2.527062, 4.61], [2.918, 1.684708, 6.915], [2.918, 5.054124, 9.22], [1.459, 4.21177, 11.525], [1.459, 2.527062, 9.22], [0.0, 1.684708, 11.525], [5.836, 5.054124, 9.22], [4.377, 4.21177, 11.525], [4.377, 2.527062, 9.22], [2.918, 1.684708, 11.525]]}, "relaxed_by_dft_angstrom": {"symbols": ["Ti", "Si", "Ti", "Ti", "Ti", "Ti", "Ti", "Ti", "Ti", "Ti", "Ti", "Ti", "Ti", "Ti", "Ti", "Ti", "Ti", "Ti", "Ti", "Ti", "Ti", "Ti", "Ti", "Ti"], "cell": [[5.836, 0.0, 0.0], [2.918, 5.054124, 0.0], [-1.459, 0.842354, 13.83]], "positions": [[-0.029132, -0.017435, 0.077556], [7.295795, 4.211311, 2.295785], [1.459533, 2.561009, 0.077556], [5.791531, 1.710382, 2.32871], [2.948645, -0.017693, 0.076828], [4.37778, 4.160184, 2.325465], [4.375869, 2.527715, -0.078096], [2.963065, 1.709826, 2.325465], [2.882493, 5.035509, 4.546895], [1.461109, 4.210553, 6.834111], [1.457367, 2.567119, 4.546895], [0.01836, 1.674108, 6.906156], [5.869784, 5.034619, 4.541733], [4.372811, 4.230816, 6.888291], [4.377279, 2.526901, 4.690462], [2.899411, 1.678813, 6.888291], [2.91439, 5.062745, 9.211851], [1.43742, 4.224229, 11.514499], [1.449729, 2.525878, 9.211851], [-8.5e-05, 1.684757, 11.635324], [5.838149, 5.052883, 9.181166], [4.39825, 4.22116, 11.521682], [4.387956, 2.520737, 9.22984], [2.920493, 1.661611, 11.521682]]}}, {"cell": "close-packed stack, one Si in layer 3 from a fault", "k_mesh": [15, 15, 6], "energy_eV": -58240.38024173649, "stress_GPa": [[0.0832, 0.0, -0.0102], [0.0, 0.0832, 0.0059], [-0.0102, 0.0059, -1.598]], "total_site_moment_bohr_magnetons": 0.0, "start_made_by": "the ideal lattice", "start_angstrom": {"symbols": ["Ti", "Ti", "Ti", "Ti", "Ti", "Ti", "Ti", "Ti", "Si", "Ti", "Ti", "Ti", "Ti", "Ti", "Ti", "Ti", "Ti", "Ti", "Ti", "Ti", "Ti", "Ti", "Ti", "Ti"], "cell": [[5.836, 0.0, 0.0], [2.918, 5.054124, 0.0], [-1.459, 0.842354, 13.83]], "positions": [[0.0, 0.0, 0.0], [7.295, 4.21177, 2.305], [1.459, 2.527062, 0.0], [5.836, 1.684708, 2.305], [2.918, 0.0, 0.0], [4.377, 4.21177, 2.305], [4.377, 2.527062, 0.0], [2.918, 1.684708, 2.305], [2.918, 5.054124, 4.61], [1.459, 4.21177, 6.915], [1.459, 2.527062, 4.61], [0.0, 1.684708, 6.915], [5.836, 5.054124, 4.61], [4.377, 4.21177, 6.915], [4.377, 2.527062, 4.61], [2.918, 1.684708, 6.915], [2.918, 5.054124, 9.22], [1.459, 4.21177, 11.525], [1.459, 2.527062, 9.22], [0.0, 1.684708, 11.525], [5.836, 5.054124, 9.22], [4.377, 4.21177, 11.525], [4.377, 2.527062, 9.22], [2.918, 1.684708, 11.525]]}, "relaxed_by_dft_angstrom": {"symbols": ["Ti", "Ti", "Ti", "Ti", "Ti", "Ti", "Ti", "Ti", "Si", "Ti", "Ti", "Ti", "Ti", "Ti", "Ti", "Ti", "Ti", "Ti", "Ti", "Ti", "Ti", "Ti", "Ti", "Ti"], "cell": [[5.836, 0.0, 0.0], [2.918, 5.054124, 0.0], [-1.459, 0.842354, 13.83]], "positions": [[-4.8e-05, 2.8e-05, 0.085159], [7.331587, 4.230697, 2.389381], [1.441273, 2.537297, 0.009154], [5.837902, 1.64356, 2.389381], [2.918277, -0.020416, 0.014175], [4.340969, 4.232572, 2.389415], [4.39482, 2.53703, 0.014175], [2.916219, 1.685736, 2.242394], [2.916402, 5.055046, 4.610948], [1.492193, 4.228322, 6.833742], [1.499657, 2.503589, 4.620547], [0.002262, 1.647686, 6.833742], [5.835567, 5.101023, 4.619574], [4.344129, 4.230748, 6.828943], [4.336167, 2.503988, 4.619574], [2.916609, 1.685511, 6.981275], [2.914454, 5.056171, 9.140156], [1.46307, 4.22058, 11.519955], [1.438591, 2.538845, 9.20826], [-0.005595, 1.676779, 11.519955], [5.84036, 5.034403, 9.197981], [4.37351, 4.213785, 11.487249], [4.396259, 2.533147, 9.197981], [2.923364, 1.681611, 11.546885]]}}], "run_times": ["r²SCAN lattice constants in the DFT code (2 atoms): 86 s on 16 vCPUs (Intel Xeon).", "r²SCAN equation of state in the DFT code (2 atoms): 23 s on 16 vCPUs (Intel Xeon).", "vibrations with the learned potential PET-MAD (96 atoms): 45 s on 16 vCPUs (AMD EPYC).", "search for sites, and vibrations, with the learned potential PET-MAD (96 atoms): 149 s on 16 vCPUs (AMD EPYC).", "r²SCAN relaxation, 4 runs (24 to 96 atoms): 23 to 285 s each on 16 vCPUs (AMD EPYC).", "r²SCAN relaxation, 4 runs (24 atoms): 325 to 724 s each on 60 vCPUs (AMD EPYC).", "search for states of lower symmetry with the learned potential PET-MAD (24 atoms): 29 s on 16 vCPUs (AMD EPYC)."]}